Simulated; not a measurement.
{"formula": "GdNpCl6", "space_group": "C2", "property": "orbital make-up of the electronic states", "method": {"name": "r²SCAN+rVV10, with Löwdin's projections of the states", "program": "our DFT code", "known_error": "In our tests on 61 crystals, our DFT code and VASP agreed within 0.05 eV on a centre and 1 point on a share nine times in ten, but another choice of orbitals often changes a share by 10 to 60% of itself, and typically moves a centre by 0.1 eV, or by 0.3 for an early metal's d and 0.7 for a metal's p."}, "notes": ["Our DFT code projects the states on free atoms' orbitals, made orthogonal by Löwdin's method, and our own script averages over energy, so counts and shares are approximate.", "A shell's centre is the mean energy of the middle 80% of its filled states, over all its element's atoms, and its marks are the means around their 10% and 90% points. Its count includes its share of the bonds, so a formally empty shell has one too.", "r²SCAN puts Gd's filled 4f states about 3 eV too high, and its empty ones too low.", "In reality the 5f states of Np are much changed by spin–orbit coupling and by correlation, which are left out, so their figures are only a rough guide.", "The shares of the highest filled and the lowest empty state are means over any states that are degenerate with them. Those within 0.3 eV can differ, since a flatter band nearby can outweigh that state.", "The rest of the states lies in shells that aren't named, such as most elements' outer s, or in no orbital, as between the atoms. Most metals' empty p shells aren't projected on, so their neighbours' counts and shares take in part of that weight.", "The d shells of Gd and Np are wide enough to take in part of the neighbours' states, so their weight in the filled states can be too high.", "These states are calculated without spin–orbit coupling, which would split Gd 4f.", "The remaining notes are on the crystal's structure and ground state.", "A partly filled 5f shell has several states in r²SCAN, and a calculation can end in one that is up to 0.1 eV per atom above the lowest, with another gap and another ranking of the magnetic orders.", "The ground state's moments on neptunium are the spins alone, without the orbital moments that spin–orbit coupling brings. The real moments on neptunium, and their order, may be quite different, or they may vanish.", "r²SCAN puts the filled 5f levels of neptunium too high and the empty ones too low, so the real gap may be much wider than r²SCAN's, as it was by 1.5 to 2 eV in our tests of three dioxides.", "With spin–orbit coupling a gap in r²SCAN+rVV10 is usually too narrow, so it needn't be nearer the real one than the gap without.", "r²SCAN+rVV10 can choose the wrong magnetic order, or give one to a crystal that really has none."], "caution": "The crystal's structure or ground state is in some doubt; see the notes after the results.", "values": {"filled_shells": {"Gd 5d": {"electrons_per_atom": 1.6, "centre_eV": null, "lower_mark_eV": null, "upper_mark_eV": -3.5}, "Gd 4f": {"electrons_per_atom": 7.1, "centre_eV": -5.43, "lower_mark_eV": -5.5, "upper_mark_eV": -5.2}, "Np 6d": {"electrons_per_atom": 1.6, "centre_eV": null, "lower_mark_eV": null, "upper_mark_eV": -3.5}, "Np 5f": {"electrons_per_atom": 4.2, "centre_eV": -0.2, "lower_mark_eV": -1.9, "upper_mark_eV": 0.0}, "Cl 3p": {"electrons_per_atom": 5.4, "centre_eV": -3.72, "lower_mark_eV": -4.7, "upper_mark_eV": -2.9}}, "shares_within_0.3_eV_of_the_valence_band_top_percent": {"Np 5f": 94, "Cl 3p": 5, "the rest": 1}, "shares_within_0.3_eV_of_the_conduction_band_bottom_percent": {"Gd 4f": 85, "Np 5f": 12, "Cl 3p": 1, "Np 6d": 1, "the rest": 1}, "shares_of_the_highest_filled_state_percent": {"Np 5f": 90, "Cl 3p": 8, "Gd 4f": 1, "the rest": 1}, "shares_of_the_lowest_empty_state_percent": {"Gd 4f": 95, "Np 5f": 3, "Np 6d": 1, "the rest": 1}}, "structure": {"cell": {"a": 7.082, "b": 12.313, "c": 6.266, "beta": 112.21}, "sites": [["Gd", "2a", 0, 0, 0], ["Np", "2a", 0, 0.6693, 0], ["Cl", "4c", 0.2205, 0.8387, 0.2609], ["Cl", "4c", 0.2369, 0.0095, 0.7542], ["Cl", "4c", 0.2449, 0.6543, 0.7488]], "relaxed_in": "r²SCAN+rVV10", "starting_structure": "a calculated one from the Open Quantum Materials Database"}, "ground_state": {"method": "r²SCAN+rVV10", "program": "our DFT code", "energy_above_hull_meV_per_atom": 106, "magnetic_order": "antiferromagnetic"}, "notes_on_the_results": {"notes": ["Part of Gd 5d lies far down, among the s bands, which pull its lower mark down to −15.8 eV, and can pull its centre too, which comes out at −5.62 eV, so neither is given as a value.", "Part of Np 6d lies far down, among the s bands, which pull its lower mark down to −15.9 eV, and can pull its centre too, which comes out at −6.22 eV, so neither is given as a value.", "Energies are from the valence-band top, and states are counted down to −12 eV, or −17 for Gd 5d, Np 6d and Cl 3p. A shell may have gaps between its marks, so its centre is a mean and needn't be a level. Weight in a distant band can pull a mark far out, and the centre too.", "The remaining notes are on the crystal's structure and ground state.", "In its magnetic order, a distortion strains the crystal by up to 2.1% and shifts atoms by up to 0.06 Å, which is averaged out in the structure that is given."]}, "run_times": {"this_property": ["Our DFT code, r²SCAN+rVV10 single point with density of states (16 atoms, 48 k-points, 432-point k-mesh for the density of states, spin-polarised): 41 min on 16 vCPUs (Intel Xeon).", "Our DFT code, r²SCAN+rVV10 single point with density of states (16 atoms, 48 k-points, 432-point k-mesh for the density of states, spin-polarised): 14 min on 32 vCPUs (Intel Xeon).", "Together these used 18 vCPU-hours."]}}